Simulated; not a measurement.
{"formula": "SrGa2As2", "space_group": "P2/m", "property": "elastic stiffness", "method": {"name": "r²SCAN, from the stresses under strains of about 1% with the atoms relaxed, at 0 K", "program": "dft", "known_error": "In our tests of r²SCAN on semiconductors and insulators without moments, the bulk modulus was typically 6% from the measured one (167 crystals), and the shear modulus 4%, mostly too high (57)."}, "notes": ["The constants are the independent ones, in Voigt's notation, with x along a and y in the plane of a and b.", "The first three moduli are a polycrystal's, as Hill's means of Reuss's and Voigt's bounds, and they give the sound speeds and the Debye temperature. The hydrostatic bulk modulus is a single crystal's, in the limit of zero pressure. The minimum conductivity is Cahill's estimate of what vibrations alone would carry in the same solid fully disordered, at high temperature, and isn't the crystal's.", "An elastically stable crystal can still have unstable vibrations."], "values": {"bulk_modulus_GPa": 56.8, "shear_modulus_GPa": 40.7, "young_modulus_GPa": 98.5, "poisson_ratio": 0.21, "elastically_stable": true, "elastic_constants_GPa": {"C11": 99.8, "C12": 46.1, "C13": 22.2, "C22": 120, "C23": 11.6, "C33": 133, "C44": 28.3, "C55": 35.0, "C66": 60.9, "C15": 1.8, "C25": 5.0, "C35": 3.7, "C46": 5.4}, "density_g_per_cm3": 5.13, "hydrostatic_bulk_modulus_GPa": 56.6, "bulk_modulus_bounds_GPa": [56.6, 57.0], "shear_modulus_bounds_GPa": [38.3, 43.1], "universal_anisotropy_index": 0.64, "bulk_over_shear_modulus": 1.4, "young_moduli_along_x_y_z_GPa": [79.8, 98.6, 128], "linear_compressibilities_along_x_y_z_per_TPa": [6.2, 5.42, 6.05], "longitudinal_sound_speed_km_per_s": 4.65, "transverse_sound_speed_km_per_s": 2.81, "mean_sound_speed_km_per_s": 3.11, "debye_temperature_K": 319, "minimum_lattice_thermal_conductivity_W_per_m_K": 0.68}, "measured": ["Measured: density 5.175 g/cm³ (monoclinic, 200 K, X-ray density)."], "structure": {"cell": {"a": 9.621, "b": 4.056, "c": 12.559, "beta": 95.84}, "sites": [["Sr", "1a", 0, 0, 0], ["Sr", "1g", 0.5, 0, 0.5], ["Sr", "2n", 0.2011, 0.5, 0.2758], ["Ga", "2m", 0.1077, 0, 0.5633], ["Ga", "2m", 0.4, 0, 0.0533], ["Ga", "2n", 0.196, 0.5, 0.8238], ["Ga", "2n", 0.3932, 0.5, 0.7198], ["As", "2m", 0.0522, 0, 0.7576], ["As", "2m", 0.4504, 0, 0.2536], ["As", "2n", 0.244, 0.5, 0.0236], ["As", "2n", 0.2594, 0.5, 0.5343]], "relaxed_in": "r²SCAN", "starting_structure": "a calculated one from the Materials Project"}, "ground_state": {"method": "r²SCAN", "program": "dft", "energy_above_hull_meV_per_atom": 0, "magnetic_order": "none"}, "notes_on_the_results": {"notes": ["The remaining notes are on the crystal's structure and ground state.", "At its size, the gap in r²SCAN is typically 20 to 40% too narrow, by our tests, and can be under half the real one."]}, "run_times": {"this_property": ["r²SCAN relaxation in a fixed cell for the elastic constants, 4 runs (20 atoms, 120 k-points): from 2.4 min (4 steps) to 5.4 min (5 steps) on 4 vCPUs (Intel Xeon), summing to 13 min.", "r²SCAN relaxation in a fixed cell for the elastic constants, 2 runs (20 atoms, 120 k-points, 4 steps): 82 s to 1.9 min each on 16 vCPUs (Intel Xeon).", "r²SCAN relaxation in a fixed cell for the elastic constants, 3 runs (20 atoms, 120 k-points): from 4 s (3 steps) to 5 s (4 steps) on one H100 GPU, summing to 14 s.", "Together these used 1.8 vCPU-hours and 14 s of an H100."]}}